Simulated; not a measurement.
{"formula": "La2Sn3Bi3", "space_group": "Pmmm", "property": "relaxed structure and formation energy", "method": {"name": "r²SCAN+rVV10", "program": "dft"}, "notes": ["A learned potential took the relaxation's first steps, and DFT finished it. No distortion of lower symmetry was looked for, except any that an order of spins or orbitals brings, so the crystal may be unstable against one.", "The values with spin–orbit coupling rest on a further run, with no atom moved. All the others leave it out.", "The hull is built from a list of measured and predicted phases of these elements, in the same method. Most of those were relaxed by a learned potential and then loosely by DFT, which in a few left the potential's cell as it was.", "Without spin–orbit coupling, which lowers free atoms of Tl, Pb, Bi and Po, the cohesive energy is too high.", "The states at the Fermi level are averaged over about 0.1 eV.", "A label such as Sn1 counts that element's sites, in the structure's order.", "The formation energy is relative to double hcp La, grey Sn and rhombohedral Bi.", "Our list of phases has no other structure of this formula, so none was compared."], "structure": {"cell": {"a": 4.667, "b": 4.935, "c": 10.128}, "sites": [["La", "2q", 0, 0, 0.2427], ["Sn", "1b", 0.5, 0, 0], ["Sn", "1e", 0, 0.5, 0], ["Sn", "1g", 0, 0.5, 0.5], ["Bi", "1d", 0.5, 0, 0.5], ["Bi", "2t", 0.5, 0.5, 0.2418]], "relaxed_in": "r²SCAN+rVV10", "before_relaxation": {"source": "a calculated one, made by putting other elements into a structure from the Materials Project or the Crystallography Open Database and relaxing it with the learned potential PET-OMat", "space_group": "Pmmm", "cell": {"a": 4.778, "b": 4.904, "c": 10.22}, "sites": [["La", "2q", 0, 0, 0.2427], ["Sn", "1b", 0.5, 0, 0], ["Sn", "1e", 0, 0.5, 0], ["Sn", "1g", 0, 0.5, 0.5], ["Bi", "1d", 0.5, 0, 0.5], ["Bi", "2t", 0.5, 0.5, 0.2433]]}}, "values": {"formation_energy_eV_per_atom": -0.602, "energy_above_hull_meV_per_atom": 57, "cohesive_energy_eV_per_atom": 3.91, "band_gap_eV": 0.0, "states_at_fermi_level_per_eV_per_atom": 0.64, "unenhanced_sommerfeld_coefficient_mJ_per_K2_per_mol_of_atoms": 1.5, "density_g_per_cm3": 8.98, "volume_Å3_per_atom": 29.16, "magnetic_order": "none", "formation_energy_with_spin_orbit_eV_per_atom": -0.6, "band_gap_with_spin_orbit_eV": 0.0, "states_at_fermi_level_with_spin_orbit_per_eV_per_atom": 0.74, "dimensions_of_bonding": 3, "is_polar": false, "nearest_neighbours_Å": {"Sn–Bi": 3.38, "La–Sn": 3.39}, "neighbours": {"La": "6 Sn (2 at 3.39, 2 at 3.48 and 2 at 3.59 Å) and 6 Bi (4 at 3.40 and 2 at 3.50 Å) [cuboctahedron]", "Sn1": "4 La at 3.39 Å, 4 Sn at 3.40 Å and 4 Bi at 3.48 Å [cuboctahedron]", "Sn2": "4 Bi at 3.38 Å, 4 Sn at 3.40 Å and 4 La at 3.48 Å", "Sn3": "8 Bi (4 at 3.40 and 4 at 3.50 Å) and 4 La at 3.59 Å", "Bi1": "4 Sn at 3.40 Å, 4 La at 3.50 Å and 4 Bi at 3.60 Å", "Bi2": "6 Sn (2 at 3.38, 2 at 3.48 and 2 at 3.50 Å), 4 La at 3.40 Å and 2 Bi at 3.60 Å"}, "lowest_mixture_of_other_formulas": [{"formula": "LaBi2", "space_group": "C2/m", "share_of_atoms": 0.375, "formation_energy_eV_per_atom": -0.887, "structure_is_from": "our own calculations"}, {"formula": "Sn", "share_of_atoms": 0.375}, {"formula": "LaBi", "space_group": "Fm-3m", "share_of_atoms": 0.25, "formation_energy_eV_per_atom": -1.305, "structure_is_from": "the Materials Project"}], "energy_above_that_mixture_meV_per_atom": 57}, "notes_on_the_results": {"notes": ["The relaxed crystal is itself among the listed phases, one from Alexandria.", "No lower state came from starting with parallel or opposed spins."], "on_the_method": {"known_error": "On compounds with a large volume per atom in our tests, it missed measured formation enthalpies by 0.06 eV per atom and volumes by 1.7% on average. Its competing phases and elements may have used any of our builds. Put on one zero, their energies agreed within 0.13 meV per atom in nine of ten, but about one magnetic run in fifty ended in another state."}}, "run_times": {"relaxation_and_ground_state": ["The learned potential PET-MAD, first guess at the structure, which DFT may not use (8 atoms): 17 s on 4 vCPUs (AMD EPYC).", "r²SCAN+rVV10 single point, 7 runs (8 atoms): from 11 s (144 k-points, light settings) to 22 s (144 k-points, spin-polarised, light settings) on 4 vCPUs (AMD EPYC), summing to 2.1 min.", "r²SCAN+rVV10 single point, 3 runs: from 9 s (8 atoms, 384 k-points) to 14 s (16 atoms, 72 k-points, spin-polarised, light settings) on 16 vCPUs (AMD EPYC), summing to 36 s.", "r²SCAN+rVV10 relaxation, 2 runs (8 atoms): 10 s (168 k-points, 5 steps) and 20 s (384 k-points, 6 steps) on 16 vCPUs (AMD EPYC).", "r²SCAN+rVV10 single point with band energies (8 atoms, 196 k-points, bands at 192 k-points): 11 s on 16 vCPUs (AMD EPYC).", "r²SCAN+rVV10 single point with density of states (8 atoms, 72 k-points, 576-point k-mesh for the density of states): 10 s on 16 vCPUs (AMD EPYC).", "r²SCAN+rVV10+SOC single point with density of states (8 atoms, 72 k-points, 576-point k-mesh for the density of states): 28 s on 16 vCPUs (AMD EPYC).", "Together these used 40 vCPU-minutes."]}}